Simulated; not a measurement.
{"formula": "PdZn5", "space_group": "Pmmn", "property": "electric field gradients and quadrupole couplings", "method": {"name": "r²SCAN", "program": "dft", "known_error": "In our tests on 74 crystals, 83 quadrupole couplings of various elements lay typically 10% from the measured ones, and within 25% four times in five, though small ones can be far off."}, "notes": ["The gradients are for atoms at rest. Vzz is the tensor's principal value of largest size. A coupling is the size of eQVzz/h, for the isotope's tabulated quadrupole moment Q (Stone, IAEA, INDC(NDS)-0833, 2021). A site's number counts its element's sites in the structure's order."], "caution": "Some of these results are doubtful; see the notes after them.", "structure": {"origin_choice": 2, "cell": {"a": 3.733, "b": 8.224, "c": 5.436}, "sites": [["Pd", "2a", 0.25, 0.25, 0.1298], ["Zn", "2a", 0.25, 0.25, 0.6317], ["Zn", "4e", 0.25, 0.5824, 0.6247], ["Zn", "4e", 0.25, 0.5837, 0.1223]], "relaxed_in": "r²SCAN", "starting_structure": "a calculated one from the Alexandria database"}, "values": {"sites": {"Pd": {"Vzz_1e21_V_per_m2": null}, "Zn1": {"Vzz_1e21_V_per_m2": -2.15, "asymmetry": 0.34, "Vzz_axis": "along c (towards a neighbouring Pd)", "isotope": "67Zn", "quadrupole_coupling_size_MHz": 6.36, "highest_NQR_line_MHz": 1.86}, "Zn2": {"Vzz_1e21_V_per_m2": 1.26, "asymmetry": 0.47, "Vzz_axis": "at 80° to its shortest bond (to Pd)", "isotope": "67Zn", "quadrupole_coupling_size_MHz": 3.71, "highest_NQR_line_MHz": 1.07}, "Zn3": {"Vzz_1e21_V_per_m2": -1.35, "asymmetry": 0.57, "Vzz_axis": "at 76° to its shortest bond (to Zn)", "isotope": "67Zn", "quadrupole_coupling_size_MHz": 3.97, "highest_NQR_line_MHz": 1.13}}}, "ground_state": {"method": "r²SCAN", "program": "dft", "energy_above_hull_meV_per_atom": 48, "magnetic_order": "none"}, "notes_on_the_results": {"notes": ["In 10²¹ V/m², Vzz comes out as −1.01 (asymmetry 0.86) at Pd. That isn't given as a value, since it changes much with the k-points.", "At Zn1, a coarser mesh of k-points changes the gradient by 9%.", "At Zn3, a coarser mesh of k-points changes the gradient by 5%.", "Where the asymmetry is near 1, Vzz's sign and axis say little.", "The remaining notes are on the crystal's structure and ground state.", "The crystal's relaxation began in space group P2_1/m with 12 atoms in the primitive cell, and ended within 0.03 Å of the higher symmetry of space group Pmmn.", "Another structure of this formula, one from Alexandria in space group P-62m, lies 25 meV per atom below the crystal."]}, "run_times": {"this_property": ["r²SCAN single point with electric field gradients, 2 runs (12 atoms): 11 s (550 k-points) and 32 s (1,080 k-points) on 16 vCPUs (Intel Xeon)."]}}